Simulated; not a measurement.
{"formula": "Cu6NbVTe8", "space_group": "P-42m", "property": "point defect", "of": {"defect": "W on Nb's site"}, "method": {"name": "r²SCAN+rVV10 supercell at one k-point, searched from several starting structures in PBEsol, corrected for its size, and set against HSE06's band edges", "program": "VASP 6.6.1, with our DFT code for the band edges and the permittivity, and pydefect 0.10.1 for the correction"}, "notes": ["Charges from +1 to −1 were calculated, in a supercell of 64 atoms whose images lie 11.8 Å apart. There, at one mean-value k-point, away from Γ, VASP relaxed ten defect structures with PBEsol, and then, with r²SCAN+rVV10, the best at each charge that the defect held. A relaxation stops, often at its first step in the second functional, once it is predicted to gain under 4 meV more in the first or 8 meV in the second, and that gain is counted. One that runs out of steps may have up to 50 meV left. The size correction (after Kumagai and Oba) uses a static permittivity of 10.5 to 10.6 by axis.", "Only the nearest neighbours are listed, so longer bonds may be left out.", "Spin–orbit coupling is left out, though it is strong in the 5d shell of W, so any level or spin that involves that shell is less sure.", "The remaining notes are on the crystal's structure and ground state.", "r²SCAN+rVV10 puts Cu's and Ag's filled d levels too high, so such a compound's gap is typically 0.6 to 1.1 eV too narrow, and can close."], "caution": "Some of these results are doubtful; see the notes after them.", "values": {"host_band_gap_eV": 1.35, "stable_charges": [1, 0], "further_charges_may_be_stable": true, "transition_levels": [{"charges": "+1/0", "above_valence_band_eV": 1.16, "below_conduction_band_eV": 0.19, "kind": "shallow donor"}], "formation_energy_with_fermi_level_at_valence_band_top_eV": {"+1": -0.38, "0": 0.78}, "formation_energy_with_fermi_level_in_mid_gap_eV": 0.29, "growth_for_these_energies": {"favours_the_defect": "most", "chemical_potentials_from_elements_at_0_K_eV": {"W": -0.12, "Nb": -2.04}, "in_equilibrium_with": ["solid Cu₃VTe₄ from the Materials Project", "solid Cu₅Te₄ from our own calculations", "solid Cu₇Te₄ from OQMD", "solid WTe₂ from the Materials Project"]}}, "structure": {"cell": {"a": 5.877, "c": 11.739}, "sites": [["Cu", "2e", 0.5, 0, 0], ["Cu", "2f", 0.5, 0, 0.5], ["Cu", "2g", 0, 0, 0.2506], ["Nb", "1a", 0, 0, 0], ["V", "1c", 0, 0, 0.5], ["Te", "4n", 0.252, 0.252, 0.3745], ["Te", "4n", 0.2606, 0.2606, 0.8691]], "relaxed_in": "r²SCAN+rVV10", "starting_structure": "a guess, made by putting other elements into another crystal's structure, and relaxing or resizing it with learned potentials"}, "ground_state": {"method": "r²SCAN+rVV10", "program": "our DFT code", "energy_above_hull_meV_per_atom": 0, "magnetic_order": "none"}, "notes_on_the_results": {"notes": ["Aligned by the mean electrostatic potential, HSE06's valence-band top lies 0.33 eV below r²SCAN+rVV10's, and its conduction-band bottom 0.23 eV above r²SCAN+rVV10's, whose gap is 0.79 eV with the supercell's settings. These values leave out spin–orbit coupling, which narrows the ground state's gap by 0.08 eV. Unless it is said below, a deep level stays put while those edges move, so its depth changes by that edge's shift.", "The level (+1/0) is shallow: no deeper state of its electron was found by a search that began in PBEsol, and a hydrogen-like model with a calculated band mass of 1.6 free-electron masses binds it by roughly 0.19 eV.", "At a charge of +1, it has 4 Te at 2.60 Å and 6 Cu at 2.93 Å, where Nb had 4 Te at 2.66 Å and 6 Cu at 2.94 Å.", "Where W has a partly filled d or f shell, its levels are less sure, since r²SCAN misplaces such a shell. At a charge of −1 the extra electrons spread widely from each of the search's usual starting structures that settled in PBEsol, whose conduction band lies too low. So four distorted starting structures were relaxed again at a k-point where that band lies 0.21 eV higher. None gave a settled structure with those electrons localised in the gap. A DX centre isn't ruled out.", "With the Fermi level less than 0.38 eV above the valence-band top its energy is below zero, so it would form until it had pushed the Fermi level back."], "on_the_method": {"known_error": "Twenty donors' levels were 0.15 eV from measured ones on average, but the seven deeper than 0.1 eV were 0.4 off and the worst 1.4; formation energies were 0.5 eV off for Schottky and Frenkel pairs, nearly all in halides, and a like calculation of neutral oxygen vacancies was 0.8 eV off."}}, "run_times": {"this_property": ["Our DFT code, r²SCAN single point, 2 runs (16 atoms): 22 s (32 k-points) and 39 s (100 k-points) on 4 vCPUs (AMD EPYC).", "Our DFT code, r²SCAN single point with band energies (16 atoms, 64 k-points, bands at 59 k-points): 23 s on 16 vCPUs (AMD EPYC).", "Our DFT code, r²SCAN single point with band energies, 2 runs (16 atoms): 32 s (64 k-points, bands at 13 k-points) and 33 s (75 k-points, bands at 4 k-points) on 4 vCPUs (AMD EPYC).", "Our DFT code, HSE06 single point with band energies (16 atoms, 75 k-points, bands at 5 k-points): 3.9 min on 32 vCPUs (AMD EPYC).", "Our DFT code, r²SCAN DFPT Γ-point phonons, permittivity and Born charges with their ground state (16 atoms, 64 k-points, further k-points of its own for the field's response): 2.1 min on 16 vCPUs (AMD EPYC).", "pydefect, finite-size charge corrections, 9 runs: 2 s each on 4 vCPUs (Intel Xeon), summing to 18 s.", "Its runs, timed or not, include those on the perfect crystal, and any on an element, but not those behind its hull of competing phases."]}}